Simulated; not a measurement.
{"formula": "HfIr3", "space_group": "Pm-3m", "property": "plasma frequency and Fermi velocity", "method": {"name": "r²SCAN", "program": "The DFT code and BoltzTraP2 26.3.1", "known_error": "In our tests on 28 metals, its plasma frequencies missed the measured ones by 13% in the median and were mostly too high, most of all in the magnets Fe and FeSn, at 1.7 and 2.6 times the measured."}, "notes": ["BoltzTraP2 interpolated the bands from 330 irreducible k-points. The sums over the Fermi surface are at 300 K, without spin–orbit coupling. The plasma frequency is Drude's, unscreened. All electrons are taken to have one mean free path λ, which isn't calculated. Correlations that make electrons heavier are left out."], "structure": {"cell": {"a": 3.942}, "sites": [["Hf", "1a", 0, 0, 0], ["Ir", "3c", 0, 0.5, 0.5]], "relaxed_in": "r²SCAN", "starting_structure": "a measured one from the Crystallography Open Database"}, "values": {"plasma_frequency_eV": 5.93, "rms_fermi_velocity_1e5_m_per_s": 5.53, "resistivity_times_mean_free_path_1e-16_ohm_m2": 8.28}, "ground_state": {"method": "r²SCAN", "program": "dft", "energy_above_hull_meV_per_atom": 0, "magnetic_order": "none"}, "run_times": {"this_property": ["r²SCAN single point with band energies, 5 runs (4 atoms, 686 k-points): from 3 s (bands at 60 k-points) to 12 s (bands at 330 k-points) on 4 vCPUs (AMD EPYC), summing to 29 s.", "BoltzTraP2, band interpolation and Boltzmann transport, 3 runs (4 atoms, 7 bands): from 13 s (60 irreducible k-points) to 15 s (140 irreducible k-points) on 4 vCPUs (AMD EPYC), summing to 41 s.", "Together these used 4.7 vCPU-minutes."]}}